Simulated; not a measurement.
{"formula": "Ba2PdAmO6", "space_group": "Fm-3m", "property": "magnetic ordering temperature, exchange couplings and magnons", "method": {"name": "r²SCAN linear response, with a classical Monte Carlo", "program": "The DFT code and UppASD 6.0.2", "known_error": "Our tests had too few crystals with such spins to give its error, but a weak ferromagnet's temperature can be over ten times too high."}, "notes": ["These values belong to the calculated collinear order, which may well not be the real one, and another order would have others.", "The spins are turned slightly, with all the electrons free to relax, and the energy is mapped on E = −Σ J e·e over pairs of unit vectors, so a positive J favours parallel spins.", "The response is on a k-mesh of 729 points, with 112 empty bands and a smearing of 0.1 eV.", "The Curie–Weiss temperature is much rougher than an ordering temperature, and can have the wrong sign where couplings compete.", "The remaining notes are on the crystal's structure and ground state.", "Nearly all the compounds of Am from which the hull is built are copies of like elements' compounds, so a missing competing phase is likelier than usual.", "A partly filled 5f shell has several states in r²SCAN, and a calculation can end in one that is up to 0.1 eV per atom above the lowest, with another gap and another ranking of the magnetic orders. In our tests against measurement, r²SCAN bound trivalent americium too weakly, by about 0.8 eV for each Am atom, and tetravalent by 0.4. So it can make americium divalent where it really isn't.", "The ground state's moments on americium are the spins alone, without the orbital moments that spin–orbit coupling brings. In trivalent americium, the usual kind, the orbital moment cancels the spin, so americium may really have no moment.", "r²SCAN puts the filled 5f levels of americium too high and the empty ones too low, which can close a gap, and then makes its magnetic order unreliable.", "Without a U, r²SCAN can turn an insulating oxide or halide with moments into a metal.", "r²SCAN can give a metal moments that are too large, or that the real one lacks, and can choose the wrong order."], "caution": "Some of these results are doubtful; see the notes after them.", "structure": {"cell": {"a": 8.366}, "sites": [["Ba", "8c", 0.25, 0.25, 0.25], ["Pd", "4a", 0, 0, 0], ["Am", "4b", 0.5, 0.5, 0.5], ["O", "24e", 0.2426, 0, 0]], "relaxed_in": "r²SCAN", "starting_structure": "a guess, made by putting other elements into another crystal's structure, with its cell estimated from like compounds, by learned potentials and a fit to DFT's volumes"}, "values": {"curie_temperature_K": null}, "ground_state": {"method": "r²SCAN", "program": "dft", "energy_above_hull_meV_per_atom": 3, "magnetic_order": "ferromagnetic"}, "notes_on_the_results": {"notes": ["Because of the f moments of Am, none of the figures below is given as a value.", "An oxide or a halide without a gap is often a false metal, whose couplings can be far from the real crystal's.", "In this calculation it is a metal. Its spins are Am 4.99 μB, with what they induce around them. The moment on Pd (0.17 μB) counts as induced, and not as a spin. Spin–orbit coupling is left out, and the functional describes the f moments of Am badly, so what follows may be far from the truth.", "The chief couplings in meV, each with the first atom's number of such neighbours: Am–Am +6.0 (12 at 5.92 Å), +15.3 (6 at 8.37 Å), −0.07 (24 at 10.25 Å).", "All of one atom's couplings add up to: Am +155 meV. The model fades them out between 7 and 14 Å, and each sum is of the faded ones, though the chief couplings are given whole.", "In the model this order is stable against every small turn, so no spiral, canting or other order lies lower.", "In a classical Monte Carlo (UppASD) it orders at 516 K, against 599 K in mean field. The Curie–Weiss temperature is +599 K.", "Magnons, by UppASD's linear spin-wave theory without anisotropy: their band is 96 meV wide, and the stiffness D of ħω = Dq² is 549 meV Å². That is an exchange stiffness A of 7.5 pJ/m. The higher magnons would be broadened by the electrons' spin flips."]}, "run_times": {"this_property": ["r²SCAN single point (10 atoms, 5×5×5 k-mesh, spin-polarised, light settings): 10 s on 4 vCPUs (Intel Xeon).", "r²SCAN single point with exchange couplings (10 atoms, 9×9×9 k-mesh, spin-polarised): 4.2 min on 16 vCPUs (Intel Xeon).", "UppASD, classical Heisenberg Monte Carlo temperature scan with the model's ground state and spin waves (1 spin and 39 couplings per cell, supercells of some thousands of spins): 24 s on 16 vCPUs (AMD EPYC).", "Together these used 74 vCPU-minutes."]}}